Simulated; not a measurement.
{"formula": "La6RhZn", "space_group": "I4/mmm", "property": "orbital make-up of the electronic states", "method": {"name": "r²SCAN, with Löwdin's projections of the states", "program": "our DFT code", "known_error": "In our tests on 61 crystals, our DFT code and VASP agreed within 0.05 eV on a centre and 1 point on a share nine times in ten, but another choice of orbitals often changes a share by 10 to 60% of itself, and typically moves a centre by 0.1 eV, or by 0.3 for an early metal's d and 0.7 for a metal's p."}, "notes": ["Our DFT code projects the states on free atoms' orbitals, made orthogonal by Löwdin's method, and our own script averages over energy, so counts and shares are approximate.", "A shell's centre is the mean energy of the middle 80% of its filled states, over all its element's atoms, and its marks are the means around their 10% and 90% points. Its count includes its share of the bonds, so a formally empty shell has one too.", "In our tests against measurement (in arXiv:1505.05245 and arXiv:2007.11150), r²SCAN put the d states of Zn and Cd 1.6 to 3.2 eV too high.", "Energies are from the Fermi level, and states are counted down to −12 eV, or −17 for La 5d and Zn 3d. A shell may have gaps between its marks, so its centre is a mean and needn't be a level. Weight in a distant band can pull a mark far out, and the centre too.", "Densities of states are of both spins, and are converged to about 5%, except beside narrow peaks and in dips. Those at the Fermi level are averaged over about 0.1 eV, so beside a steep edge they take in its tail.", "The rest of the states lies in shells that aren't named, such as most elements' outer s, or in no orbital, as between the atoms. Most metals' empty p shells aren't projected on, so their neighbours' counts and shares take in part of that weight.", "The d shell of La is wide enough to take in part of the neighbours' states, so its weight in the filled states and at the Fermi level can be too high.", "The f shell of La is empty in the free atom, so its count is mixed in from other states, and its weight in the filled states and at the Fermi level depends much on the projection.", "The remaining notes are on the crystal's structure and ground state.", "r²SCAN can give a metal moments that are too large, or that the real one lacks, and can choose the wrong order."], "values": {"filled_shells": {"La 5d": {"electrons_per_atom": 2.3, "centre_eV": -1.21, "lower_mark_eV": -2.9, "upper_mark_eV": -0.3}, "La 4f": {"electrons_per_atom": 0.1, "centre_eV": -0.95, "lower_mark_eV": -2.5, "upper_mark_eV": -0.1}, "Rh 4d": {"electrons_per_atom": 8.3, "centre_eV": -2.21, "lower_mark_eV": -2.6, "upper_mark_eV": -1.4}, "Zn 3d": {"electrons_per_atom": 9.9, "centre_eV": -7.39, "lower_mark_eV": -7.4, "upper_mark_eV": -7.3}}, "states_at_the_fermi_level_per_eV_per_atom": 0.91, "mean_states_per_eV_per_atom_in_ranges_from_the_fermi_level": {"−1.5 to 0 eV": 1.1, "−0.3 to 0 eV": 0.84, "0 to 0.3 eV": 0.89, "0 to 1.5 eV": 1.3}, "shares_at_the_fermi_level_percent": {"La 5d": 69, "La 4f": 9, "Rh 4d": 6, "the rest": 16}, "states_at_the_fermi_level_per_eV_per_atom_of_its_element": {"La 5d": 0.84, "La 4f": 0.1, "Rh 4d": 0.47, "Zn 3d": 0.01}}, "structure": {"cell": {"a": 5.267, "c": 18.022}, "sites": [["La", "4e", 0, 0, 0.2535], ["La", "8g", 0, 0.5, 0.0978], ["Rh", "2a", 0, 0, 0], ["Zn", "2b", 0, 0, 0.5]], "relaxed_in": "r²SCAN", "starting_structure": "a calculated one from the Alexandria database"}, "ground_state": {"method": "r²SCAN", "program": "our DFT code", "energy_above_hull_meV_per_atom": 76, "magnetic_order": "antiferromagnetic"}, "notes_on_the_results": {"notes": ["Within 1.5 eV of the Fermi level the density of states, per eV and atom and averaged over about 0.1 eV, is highest (2.01) at the upper end of that range. Within 1.5 eV of the Fermi level it is lowest (0.79) at the lower end of that range."]}, "run_times": {"this_property": ["Our DFT code, r²SCAN single point with density of states, 2 runs (16 atoms, 147 k-points, 676-point k-mesh for the density of states, spin-polarised): 2.2 to 3.5 min each on 16 vCPUs (Intel Xeon)."]}}